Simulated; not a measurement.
{"material": "amorphous Al₇₆Ta₂₄ oxide", "family": "amorphous high-κ oxides", "design": {"base": "Al", "second": "Ta", "second_percent": 24, "third": null, "third_percent": 0, "fourth": null, "fourth_percent": 0, "nitrogen": 0}, "nominal_atomic_percent": {"Al": 27.74, "O": 63.5, "Ta": 8.76}, "method": "One cell of this glass, which learned potentials quenched from the melt and DFT then relaxed. One cell's values scatter about the glass's. Springs kept the hot anions from pairing. So fast a quench leaves more disorder than a real glass has, and the composition may really crystallise or unmix. VASP then calculated the cells in r²SCAN+rVV10 at one k-point, without spin. A cell counts as relaxed if no force is over 0.15 eV/Å. A learned potential proposes how the ions follow a strain or a field, and directions in which it slides are pinned. That can leave one cell's modulus a fifth too high. The moduli are Voigt's averages, an upper bound. Neighbours are counted within 1.32 times the cation's usual distance to its three nearest anions, and their means are over the cations. The mean bond length averages each kind of bond's median. The formation energy is from the elements' crystals and molecules, whose runs had their own cutoff and k-meshes, with no correction. The electrons' responses are plain r²SCAN's. The spectrum is of independent electrons on a finer mesh, with the empty bands raised by HSE06's shift. Tauc's line is fitted where α is 30,000 to 200,000 per cm, and no gap is given where it ends well below the cells' lowest transitions. The index is at 633 nm, from ε∞ in a finite field, with that spectrum's dispersion.", "check_against_measurements": {"summary": "Against measurements on dense films and bulk glasses of oxides and oxynitrides, this method's mean error, and its root-mean-square error in a change, were: density 1% low and 5% (45 cases); Young's modulus 18% low and 21% (29 cases); index 1% high and 3% (34 cases); dielectric constant κ 3% low and 37% (76 cases); Tauc gap 13% low and 23% (31 cases, and 1 with no value). Over amorphous materials of all sorts, they were 1% high and 2% for 50 bond lengths, and 1% high and 13% for 53 coordination numbers. No formation energy or thermal conductivity was compared.", "properties": {"density": {"bar": "met", "least_change_taken_as_resolved": "12%"}, "Young's modulus": {"bar": "missed, with an error in a change of 21% (23% among films), against a bar of 11% and 64% for predicting no change", "least_change_taken_as_resolved": "26%"}, "refractive index": {"bar": "missed, with an error in a change of 4.1% among films, against a bar of 3.5% and 19% for predicting no change", "least_change_taken_as_resolved": "7%"}, "dielectric constant κ": {"bar": "missed, with an error in a change of 37% (45% among films), against a bar of 15% and 90% for predicting no change", "least_change_taken_as_resolved": "57%"}, "Tauc gap": {"bar": "missed, with an error in a change of 23%, against a bar of 9% and 39% for predicting no change", "least_change_taken_as_resolved": "26%"}, "mean bond length": {"bar": "missed, with an error in a change of 2.7% among films, against a bar of 2% and 22% for predicting no change", "least_change_taken_as_resolved": "4%"}, "mean coordination number": {"bar": "missed, with an error in a change of 13% (15% among films), against a bar of 10% and 69% for predicting no change", "least_change_taken_as_resolved": "17%"}}}, "atoms_in_the_cell": {"Al": 27, "O": 63, "Ta": 9}, "density_g_per_cm3": 5.208, "youngs_modulus_gpa": 177.705, "mean_coordination": 5.139, "mean_bond_length_angstrom": 1.881, "formation_energy_ev_per_atom": -3.166, "static_dielectric_constant": 12.498, "refractive_index": 1.873, "tauc_gap_ev": 4.759, "bulk_modulus_gpa": 141.145, "shear_modulus_gpa": 68.869, "electronic_dielectric_constant": 3.418, "hse06_gap_between_levels_at_gamma_ev": 4.201, "failures": [], "structure_from_the_learned_potential": {"cubic_cell_side_angstrom": 10.256, "positions_angstrom": {"Al": [[2.401, 10.111, 2.098], [3.337, 9.511, 5.006], [5.788, 1.903, 7.264], [7.502, 3.377, 2.595], [5.088, 2.161, 4.414], [5.999, 3.62, 9.832], [1.59, 6.789, 5.41], [8.674, 6.029, 6.162], [8.911, 8.404, 0.67], [0.639, 9.869, 5.811], [8.951, 2.651, 5.855], [0.443, 7.097, 8.137], [3.257, 2.049, 9.054], [9.523, 7.52, 3.685], [2.769, 2.193, 6.134], [10.213, 1.854, 8.961], [5.194, 1.654, 1.433], [2.961, 4.96, 7.803], [4.53, 6.688, 5.816], [3.633, 7.263, 3.123], [6.682, 6.291, 3.685], [0.464, 4.319, 7.245], [6.013, 4.564, 6.636], [1.072, 9.723, 9.516], [5.839, 9.568, 9.678], [9.695, 4.689, 3.914], [1.176, 7.38, 1.06]], "O": [[9.946, 1.287, 5.118], [2.191, 0.582, 5.685], [1.699, 1.168, 8.99], [8.788, 1.955, 2.134], [8.424, 6.149, 4.325], [10.008, 7.715, 2.014], [7.836, 7.062, 0.839], [9.976, 2.707, 7.428], [4.041, 9.749, 9.508], [2.064, 3.659, 6.778], [1.09, 0.893, 2.763], [5.754, 2.981, 5.767], [0.846, 3.57, 3.7], [6.088, 0.326, 8.164], [9.886, 9.159, 4.338], [2.743, 6.721, 1.681], [0.885, 5.618, 0.631], [5.841, 5.774, 5.093], [0.527, 6.303, 4.111], [7.426, 5.429, 7.095], [8.337, 3.346, 4.242], [6.218, 0.261, 0.896], [10.233, 7.948, 9.76], [9.129, 4.601, 2.09], [3.171, 6.433, 4.66], [9.92, 10.041, 7.365], [9.761, 7.312, 6.65], [4.924, 0.425, 4.899], [6.968, 2.669, 0.79], [1.789, 3.163, 1.024], [1.865, 9.102, 0.766], [7.352, 4.929, 10.049], [1.653, 6.035, 7.072], [9.708, 4.541, 5.83], [4.81, 8.291, 4.87], [1.8, 8.521, 8.353], [10.049, 5.404, 8.592], [6.085, 3.398, 8.133], [4.866, 4.927, 0.241], [3.954, 1.842, 7.416], [4.432, 5.312, 7.016], [7.55, 0.469, 4.037], [3.375, 2.596, 4.494], [8.664, 9.783, 1.805], [3.408, 4.27, 2.406], [5.282, 6.983, 2.476], [9.986, 0.461, 10.176], [4.642, 2.307, 10.146], [5.435, 7.725, 9.921], [2.981, 6.254, 9.322], [9.747, 3.172, 10.081], [2.796, 3.827, 9.165], [5.889, 2.406, 2.911], [7.334, 8.977, 6.391], [7.784, 9.34, 9.572], [4.311, 7.872, 7.209], [1.866, 8.516, 5.625], [3.034, 8.987, 3.266], [3.557, 1.196, 2.073], [8.273, 1.524, 8.971], [6.69, 5.022, 2.426], [7.655, 1.501, 6.561], [7.253, 8.082, 3.659]], "Ta": [[9.411, 0.631, 3.414], [2.227, 2.782, 2.834], [6.498, 9.356, 4.773], [9.295, 4.855, 0.204], [8.045, 10.251, 7.706], [6.144, 6.271, 0.866], [3.608, 8.025, 8.856], [8.1, 0.989, 0.566], [2.757, 4.831, 0.676]]}}, "structure_relaxed_by_dft": {"cubic_cell_side_angstrom": 10.238, "positions_angstrom": {"Al": [[2.402, 10.111, 2.1], [3.339, 9.489, 5.014], [5.792, 1.883, 7.246], [7.497, 3.355, 2.581], [5.089, 2.149, 4.416], [5.971, 3.597, 9.81], [1.601, 6.772, 5.363], [8.622, 6.021, 6.174], [8.907, 8.385, 0.672], [0.644, 9.858, 5.792], [8.933, 2.632, 5.861], [0.435, 7.105, 8.113], [3.239, 2.064, 9.035], [9.435, 7.517, 3.689], [2.762, 2.192, 6.131], [10.176, 1.859, 8.97], [5.186, 1.661, 1.433], [2.934, 4.973, 7.79], [4.527, 6.669, 5.789], [3.675, 7.284, 3.116], [6.672, 6.266, 3.666], [0.449, 4.308, 7.239], [5.995, 4.557, 6.639], [1.068, 9.715, 9.502], [5.819, 9.533, 9.659], [9.674, 4.677, 3.918], [1.189, 7.383, 1.083]], "O": [[9.947, 1.272, 5.139], [2.203, 0.576, 5.687], [1.688, 1.183, 8.991], [8.779, 1.955, 2.105], [8.387, 6.081, 4.332], [9.986, 7.7, 2.024], [7.904, 6.972, 0.767], [9.948, 2.696, 7.43], [4.024, 9.725, 9.491], [2.052, 3.657, 6.771], [1.092, 0.908, 2.764], [5.759, 2.981, 5.758], [0.854, 3.574, 3.725], [6.076, 0.306, 8.153], [9.869, 9.162, 4.323], [2.766, 6.727, 1.682], [0.893, 5.63, 0.648], [5.834, 5.748, 5.078], [0.487, 6.301, 4.117], [7.368, 5.47, 7.135], [8.348, 3.281, 4.223], [6.183, 0.249, 0.896], [10.232, 7.953, 9.741], [9.116, 4.582, 2.096], [3.175, 6.414, 4.624], [9.912, 10.023, 7.357], [9.676, 7.32, 6.671], [4.928, 0.409, 4.917], [6.922, 2.646, 0.794], [1.759, 3.183, 1.034], [1.864, 9.098, 0.772], [7.32, 4.881, 10.028], [1.633, 6.042, 7.034], [9.644, 4.523, 5.845], [4.824, 8.244, 4.782], [1.793, 8.528, 8.316], [10.052, 5.399, 8.589], [6.075, 3.38, 8.117], [4.86, 4.928, 0.221], [3.951, 1.841, 7.408], [4.414, 5.318, 7.008], [7.532, 0.477, 4.027], [3.378, 2.587, 4.497], [8.642, 9.765, 1.813], [3.44, 4.252, 2.393], [5.322, 6.994, 2.454], [9.958, 0.452, 10.161], [4.613, 2.309, 10.131], [5.435, 7.703, 9.883], [2.969, 6.26, 9.29], [9.705, 3.193, 10.064], [2.787, 3.838, 9.151], [5.886, 2.392, 2.916], [7.307, 8.939, 6.372], [7.763, 9.305, 9.57], [4.301, 7.908, 7.133], [1.86, 8.494, 5.603], [3.035, 8.987, 3.265], [3.558, 1.205, 2.075], [8.244, 1.512, 8.955], [6.682, 5.003, 2.406], [7.638, 1.476, 6.559], [7.346, 8.04, 3.646]], "Ta": [[9.396, 0.661, 3.42], [2.228, 2.781, 2.837], [6.501, 9.321, 4.742], [9.269, 4.89, 0.209], [8.036, 10.196, 7.698], [6.159, 6.244, 0.831], [3.597, 8.024, 8.799], [8.06, 0.975, 0.565], [2.754, 4.834, 0.683]]}}, "run_times": ["melt and quench on the learned potential PET-MAD-S 1.6 (with VASP's single points, to correct its pressure), 6 runs (98 to 99 atoms): 3,350 to 7,454 s each on 4 vCPUs (AMD EPYC, Intel Xeon).", "r²SCAN+rVV10 relaxation in VASP, 6 runs (98 to 99 atoms): 187 to 640 s each on 16 vCPUs (AMD EPYC, Intel Xeon).", "r²SCAN response to a field in VASP, 4 runs (98 to 99 atoms): 814 to 1,729 s each on 16 vCPUs (AMD EPYC, Intel Xeon).", "r²SCAN+rVV10 force constants in VASP, 4 runs (98 to 99 atoms): 382 to 727 s each on 16 vCPUs (AMD EPYC, Intel Xeon).", "r²SCAN+rVV10 elastic constants in VASP, 6 runs (98 to 99 atoms): 546 to 1,027 s each on 16 vCPUs (AMD EPYC, Intel Xeon).", "HSE06 levels in VASP, 4 runs (98 to 99 atoms): 101 to 215 s each on 16 vCPUs (Intel Xeon).", "r²SCAN optical spectrum in VASP, 4 runs (98 to 99 atoms): 309 to 785 s each on 16 vCPUs (AMD EPYC, Intel Xeon)."]}